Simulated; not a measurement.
{"formula": "Zr2AuIn", "space_group": "I4/mmm", "property": "Mössbauer parameters", "of": {"nucleus": "197Au"}, "method": {"name": "r²SCAN", "program": "dft", "known_error": "Those of linear gold(I) were 11 to 38% too small, and those of square-planar gold(III) up to 1.9 mm/s off, most of all where the measured one is near zero. These runs use the DFT code's usual PAW data, as the ground state did."}, "notes": ["The hyperfine field rests on the calculated magnetic order, leaves out its orbital and dipolar parts, which can be as large, and isn't given as a value. It has hardly been tested at this nucleus, and may be several times off.", "Spin–orbit coupling is left out, which can move the gradients at and beside Au and In. In our tests it moved some heavy elements' by next to nothing, and Bi's in Bi₂Se₃ by over half.", "The gradients are those of the magnetic state, whose order, uneven filling of the orbitals or slight distortion can give a site a gradient or an asymmetry that the structure's symmetry forbids.", "The line was fitted to shifts from −1.47 to +2.45 mm/s, so one outside that range may be further off."], "caution": "The crystal's structure or ground state is in some doubt; see the notes after the results.", "values": {"sites": {"Au": {"isomer_shift_mm_per_s": null, "quadrupole_splitting_mm_per_s": -1.79, "Vzz_1e21_V_per_m2": -16.9, "asymmetry": 0.0, "Vzz_axis": "along c", "contact_hyperfine_field_T": null}}}, "structure": {"cell": {"a": 4.375, "c": 8.621}, "sites": [["Zr", "4d", 0, 0.5, 0.25], ["Au", "2a", 0, 0, 0], ["In", "2b", 0, 0, 0.5]], "relaxed_in": "r²SCAN", "starting_structure": "a calculated one from the Alexandria database"}, "ground_state": {"method": "r²SCAN", "program": "dft", "energy_above_hull_meV_per_atom": 43, "magnetic_order": "antiferromagnetic"}, "notes_on_the_results": {"notes": ["The parameters are for atoms at rest. Velocities are for the γ ray of 77.3 keV. The splitting has the sign of eQVzz, for the ground level's tabulated quadrupole moment Q of +547 mb (Stone, IAEA, INDC(NDS)-0833, 2021).", "At Au the isomer shift comes out as +3.88 mm/s.", "At Au the calculation gives a contact hyperfine field of zero.", "By Löwdin's projections in the DFT code, Au's d orbitals hold 9.53 electrons, and dxy + dx²−y² − (dxz + dyz)/2 − dz² is +0.04, with z along the axis of Vzz. These counts move charge from anions to cations, so they compare only between sites with like neighbours, and to about 0.03 electron. A positive imbalance makes Vzz more positive, but uneven p orbitals, which aren't counted, often outweigh it.", "The isomer shift is against a source in Pt, from the density at the nucleus by a straight line that is fitted to the measured shifts of 12 sites. It misses those by nearly a fifth of their range, so the shift isn't given as a value.", "The remaining notes are on the crystal's structure and ground state.", "Another structure of this formula, one from Alexandria in space group P4/mmm, lies 18 meV per atom below the crystal.", "Only some starts reach its moments, and DFT often gives such a metal moments that the real one lacks, so this one's may not be real.", "In its magnetic order, a distortion shifts atoms by up to 0.01 Å, which is averaged out in the structure that is given."]}, "run_times": {"this_property": ["r²SCAN single point with electric field gradients (8 atoms, 2,700 k-points, spin-polarised): 5.3 min on 16 vCPUs (Intel Xeon).", "r²SCAN single point with electric field gradients on a coarser k-mesh as a check (8 atoms, 1,152 k-points, spin-polarised): 1.8 min on 16 vCPUs (Intel Xeon).", "r²SCAN single point (8 atoms, 1,600 k-points, spin-polarised): 68 s on 16 vCPUs (AMD EPYC).", "Together these used 2.2 vCPU-hours."]}}